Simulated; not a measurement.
{"formula": "Cs2KAu3As2", "space_group": "R-3m", "property": "spin–orbit splittings at the band edges", "method": {"name": "r²SCAN with spin–orbit coupling", "program": "dft", "known_error": "In our tests on 11 semiconductors with no atom heavier than tellurium, r²SCAN's split-off energies were typically 5% under the measured ones (in Carrier and Wei, arXiv:cond-mat/0403409), while its gaps are usually too narrow, and its spin splittings have had only one test against measurement (Sakano et al., arXiv:1205.3005)."}, "notes": ["The bands, and so the gap, were made self-consistent with spin–orbit coupling, with no atom moved.", "The crystal has an inversion, which with time reversal keeps every level twofold, so no band's spins are split.", "Coordinates of k are in the reciprocal axes of the conventional cell.", "The remaining notes are on the crystal's structure and ground state.", "The gap in r²SCAN+rVV10 is typically 20 to 30% too narrow, by our tests."], "values": {"r²SCAN_gap_without_the_coupling_eV": 1.49, "r²SCAN_gap_with_the_coupling_eV": 1.41, "valence_top_at": "near k = (0.11, 0.44, 1)", "conduction_bottom_at": "zone-boundary point k = (0, 0, 1.5)", "valence_spin_splitting_meV": 0, "valence_spin_splitting_coefficient_α_eV_Å": 0, "conduction_spin_splitting_meV": 0, "conduction_spin_splitting_coefficient_α_eV_Å": 0}, "structure": {"cell": {"a": 6.469, "c": 20.896}, "sites": [["Cs", "6c", 0, 0, 0.4129], ["K", "3a", 0, 0, 0], ["Au", "9d", 0.5, 0, 0.5], ["As", "6c", 0, 0, 0.2457]], "relaxed_in": "r²SCAN+rVV10", "starting_structure": "a calculated one, made by putting other elements into a structure from the Materials Project or the Crystallography Open Database and relaxing it with the learned potential PET-OMat"}, "ground_state": {"method": "r²SCAN+rVV10", "program": "dft", "energy_above_hull_meV_per_atom": 61, "magnetic_order": "none"}, "notes_on_the_results": {"notes": ["Without the coupling, neither edge is a threefold level that lies clear of the other bands, so no split-off energy is given."]}, "run_times": {"this_property": ["r²SCAN single point, 2 runs (8 atoms): 7 s (50 k-points) and 15 s (196 k-points) on 4 vCPUs (Intel Xeon).", "r²SCAN single point with band energies, 2 runs (8 atoms, 50 k-points): 14 s (bands at 34 k-points) and 22 s (bands at 49 k-points) on 4 vCPUs (Intel Xeon).", "r²SCAN+SOC single point with band energies (8 atoms, 50 k-points, with a search for the band edges over many further k-points): 10 s on 16 vCPUs (Intel Xeon).", "Together these used 6.5 vCPU-minutes."]}}